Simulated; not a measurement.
{"film": "amorphous Ga–Zn oxide (Ga:Zn = 2:1)", "defect": "one added H", "series": "Added H atoms in amorphous Ga–Zn oxide (Ga:Zn = 2:1), from site to site", "method": "Plane-wave PAW DFT in our DFT code, at the one k-point (¼, ¼, ¼) and at the film's own fixed lattice. r²SCAN found the structures, with the middle of a smooth cutoff at 330 eV in the searches and then at 540 eV. HSE06, DD-PBE0 and HISS are single points at those structures, at 510 eV. DD-PBE0 has 1/ε∞ = 0.313 of exact exchange, by the film's calculated ε∞, and HISS is a double range-separated hybrid. An even number of electrons was relaxed without spin, and then tested for a lower magnetic state in r²SCAN, but in the hybrids only at saddles with a narrow gap. \"HSE06, relaxed\" is no single point, but has each structure converged again in HSE06. At each charge DFT relaxed starting structures about the site, and for a full shell that stayed there a learned potential proposed more. The lowest form at the site was taken, which needn't be the lowest in the cell. Where hops were searched, it then settled, step by step, into any lower minimum that it reaches with its electrons kept, either over less than 0.2 eV or, if that minimum is no hop away, by a way no higher than its lowest hop. Values are for the settled form unless they say otherwise. H was searched throughout one sphere, of radius 3.5 Å about an O, so its forms lie at different places. At +1 it's a hydroxyl. At −1 it was searched as H⁻ on metal, and separately as a hydroxyl beside two electrons that metals trap within 4.2 Å of the H, and a level takes the lower of those in each method unless it says otherwise. That second search mostly began by drawing two metals together as the O between them made way. It had no learned potential, hops or settling, so how fast its form arises is unknown, and charge 0 wasn't started from it. A hop moves an O or H by over 1.5 Å to another site, or changes what an H is bonded to. It keeps any trapped electrons at every minimum and saddle on its way, and in r²SCAN has a barrier back of at least 0.15 eV. Its barrier is r²SCAN's highest saddle over the start, with no zero-point energy or correction for images. Where it has several, those within 0.1 eV of that one were tested too, and some lower ones, as where its prefactor is large. Its rate adds the waiting time over any of them that lengthens the wait by a quarter or more in some method. An untested one may still be the slowest. A rate is along that one way, and counts no time in any minimum but the start. A hop's end may fall further. A single hop may be undone, so these aren't the activation energies of diffusion. Climbing-image nudged elastic bands (NEBs) ran towards the likeliest neighbouring minima. A saddle was sought at each hump, and any that converged was relaxed down both sides, until saddles, or NEBs with no hump, joined the two ends, or a few rounds had run. The lowest hops found are given, with each sort of end in turn. Rates are from harmonic transition-state theory with quantum modes and no thermal expansion, times Skodje and Truhlar's tunnelling factor for a parabolic barrier. A prefactor is one saddle's rate divided by exp(−barrier/kT), so it includes the zero-point energy, which the barrier leaves out. Every method's rate has r²SCAN's prefactor, in which any other mode within 15 cm⁻¹ of zero counts as 15. The modes are the whole cell's, at the lower cutoff. Structures and charges are r²SCAN's. In, Ga and Zn count as bonded to O within 2.65, 2.35 and 2.5 Å, and to H within 2.45, 2.2 and 2.25. A bond to O is broken or made if it passes that by 0.15 Å on both sides. Coordinates are in Å from the O, the vacant site, the H or the middle of two H.", "film's_making": "The film is modelled by 8 cubic, periodic and stoichiometric cells of 168 atoms, with no surface and no hydrogen of their own. A learned potential cooled each from a melt, at 10 K/ps from 1,900 to 700 K, at no pressure. r²SCAN relaxed the cells to zero pressure, though a cube keeps a shear stress of about 1 GPa, and aged them: it put a vacancy (neutral, and +2) or a proton at each O, or a hydride beside each metal atom, relaxed, undid that and relaxed again, and kept any form that was over 0.04 eV lower with no O–O or metal–metal bond. A wider search can still find lower ones. A sputtered or ALD film isn't made so, and its structure may differ.", "known_errors": "At 34 sites r²SCAN's search was repeated with twice the effort and another seed. Of their 50 lowest barriers, 37 stayed within 0.05 eV. The rest moved by a median of 24%, and three several-fold, mostly as the defect began in another form. At the full cutoff and with opposite finite differences, 12 hops' r²SCAN prefactors moved by 0.08 of a decade (root mean square; 20%), but the harmonic approximation itself wasn't tested. Converged again in cells eight times as large, in r²SCAN at the lower cutoff, 61 barriers moved by 0.10 eV (root mean square; 12% of their mean), and most where the defect rearranges the film widely. Nine more had saddles whose filled level lay over r²SCAN's conduction edge or within 0.3 eV of it, and at least four of those ionised. Even with their electrons kept at the defect, the nine fell by 25% on average (17% in HSE06 at those structures), and two by over 75%. At the same structures, 31 r²SCAN barriers differed in VASP by 0.05 eV (root mean square; 6%). Against the RPA at the same structures, 36 barriers of defects with H were on average 12% lower in r²SCAN, and 7 to 8% in HSE06 and DD-PBE0, while HISS's scattered by 12%. For 24 of bare vacancies, the root mean square difference was 5% in HSE06 and DD-PBE0, 10% in r²SCAN and 14% in HISS. ", "lab_check": "We found no measurement of single hops in a film, or of H⁻'s, so only H⁺'s long-range diffusion was tested. For H⁺ in crystalline In₂O₃, HSE06's diffusivity at 450 °C was 6 times the measured one, within our bar of 30 times, but its activation energy was 44% (0.21 eV) too high, which misses our bar of 25%. In amorphous InGaZnO₄, HSE06's diffusivity (a geometric mean of eight cells) was off from four measured ones by a factor of 12 (from the logarithms' root mean square), within the bar of 30, being about 12 times too low at 100 °C and 19 times too high at 400. Its activation energy was 54% (0.44 eV) over the slope through those four, which misses the bar of 25%, and the other methods' were 46 to 68% over. The search was widened after the first comparison, in which HSE06 had a factor of 14 and 61%. The four are from one study, by way of a later paper's figure, of films rich in H whose ratio we took to be 1:1:1, and don't lie on one line: deuterium's slope up to 200 °C is 0.89 eV, and H's from 300 °C is 1.29. In crystalline ZnO, where we set no bar as measured slopes disagree, HSE06's diffusivity at 300 °C was about 85 times two measured ones, which traps may lower. Models of films' anneals and transistors' drift that were built on like calculations have missed their tests against measurements.", "cell": {"atoms": "Ga48 Zn24 O96", "side_Å": 12.9, "film's_density_g/cm³": 5.08}, "site": "cell 7, site 136, an O that was chosen at random, apart from its cell's others", "charges": [{"charge": "+1", "start": {"hydrogen_is": "a hydroxyl", "hydrogen": [{"nearest_O_Å": 1.0, "next_O_Å": 1.6, "between_those_O_Å": 2.6, "nearest_O's_metals": "Ga at 1.90 Å (4 O), Zn at 2.11 Å (5 O), Zn at 2.14 Å (5 O)", "Bader_charge_e": 0.61}]}, "search": "20 relaxations at neighbouring places, 33 NEBs and 28 saddles", "hops": [{"hop": "the proton moves to another O", "saddles_on_the_way": 1, "H_moves_Å": [2.68], "film's_change": {"furthest_move": "Zn by 1.08 Å", "move_over_0.5_Å": "1 Zn and 1 Ga", "bonds_broken": "1 Ga–O and 1 Zn–O", "bonds_made": "1 Zn–O"}, "saddle": {"its_unstable_mode_moves_most": "H", "hydrogen": [{"nearest_O_Å": 0.967, "next_O_Å": 2.33, "between_those_O_Å": 2.8, "nearest_O's_metals": "Ga at 1.88 Å (4 O), Ga at 1.92 Å (4 O)", "Bader_charge_e": 0.59}], "atoms_within_3.5_Å_of_the_moving_H_xyz": "H 0.00 0.00 0.00; O 0.33 -0.91 0.09; Ga 1.45 -0.81 1.59; O -1.70 0.34 1.56; Ga -1.17 -2.07 -0.22; Zn 0.28 0.93 -2.56; Zn -2.39 1.36 0.12; O -1.80 1.11 -1.84; O 2.00 1.04 -1.77; O -0.32 -0.88 -2.71; O 1.12 0.66 2.67; O 2.94 0.00 0.99; Ga -0.66 0.80 2.98; O -2.70 -1.46 -1.10; O -1.68 -2.46 1.49; O -1.50 2.97 0.60; Ga -2.11 -0.60 -2.68", "imaginary_wavenumber_cm⁻¹": 311}, "end": {"hydrogen_is": "a hydroxyl", "hydrogen": [{"nearest_O_Å": 0.983, "next_O_Å": 1.91, "between_those_O_Å": 2.87, "nearest_O's_metals": "Ga at 1.85 Å (4 O), Ga at 1.91 Å (4 O)", "Bader_charge_e": 0.64}]}, "end_over_the_start_eV": {"r²SCAN": 0.23, "HSE06": 0.24, "DD-PBE0": 0.23, "HISS": 0.19, "HSE06, relaxed": 0.23}, "barrier_eV": {"r²SCAN": 0.58, "HSE06": 0.61, "DD-PBE0": 0.61, "HISS": 0.58, "HSE06, relaxed": 0.62}, "barrier's_range_across_methods": {"eV": 0.03, "percent_of_their_mean": 6}, "zero-point_change_eV": -0.02, "rates": {"100 °C": {"prefactor_THz": 38.0, "log10_of_the_rate_per_second": {"r²SCAN": 5.7, "HSE06": 5.3, "DD-PBE0": 5.3, "HISS": 5.7, "HSE06, relaxed": 5.3}, "range_in_decades": 0.5, "H's_rate_over_D's": 1.3}, "250 °C": {"prefactor_THz": 42.0, "log10_of_the_rate_per_second": {"r²SCAN": 8.0, "HSE06": 7.7, "DD-PBE0": 7.7, "HISS": 8.0, "HSE06, relaxed": 7.7}, "range_in_decades": 0.3, "H's_rate_over_D's": 1.2}, "400 °C": {"prefactor_THz": 46.0, "log10_of_the_rate_per_second": {"r²SCAN": 9.3, "HSE06": 9.1, "DD-PBE0": 9.1, "HISS": 9.3, "HSE06, relaxed": 9.1}, "range_in_decades": 0.3, "H's_rate_over_D's": 1.2}}}, {"hop": "the proton moves to another O", "saddles_on_the_way": 3, "at_the_highest": "H turns on its O", "H_moves_Å": [2.59], "film's_change": {"furthest_move": "Zn by 1.46 Å", "move_over_0.5_Å": "3 Zn, 2 O and 1 Ga", "bonds_broken": "1 Ga–O and 3 Zn–O", "bonds_made": "3 Zn–O"}, "saddle": {"its_unstable_mode_moves_most": "H", "hydrogen": [{"nearest_O_Å": 0.958, "next_O_Å": 2.3, "between_those_O_Å": 2.7, "nearest_O's_metals": "Ga at 1.85 Å (4 O), Zn at 2.04 Å (5 O)", "Bader_charge_e": 0.54}], "atoms_within_3.5_Å_of_the_moving_H_xyz": "H 0.00 0.00 0.00; O 0.66 0.69 -0.10; Zn -0.56 -1.34 1.51; O -1.73 0.65 -1.36; O 0.78 -2.21 -0.09; Ga 1.73 0.83 1.40; Zn -0.07 1.61 -1.76; O -1.40 0.36 2.13; Ga -1.74 -1.17 -1.61; O -1.83 -1.91 0.06; O 1.12 -0.62 2.36; Ga 1.32 -1.98 -1.85; O -0.25 -1.43 -2.73; O 2.69 -0.76 -1.67; Ga -0.75 2.02 2.56; O 1.00 3.07 -1.08; O 1.07 2.46 2.14", "imaginary_wavenumber_cm⁻¹": 575}, "end": {"hydrogen_is": "a hydroxyl", "hydrogen": [{"nearest_O_Å": 1.007, "next_O_Å": 1.61, "between_those_O_Å": 2.55, "nearest_O's_metals": "Ga at 1.87 Å (4 O), Ga at 1.87 Å (4 O)", "Bader_charge_e": 0.66}]}, "end_over_the_start_eV": {"r²SCAN": 0.44, "HSE06": 0.46, "DD-PBE0": 0.48, "HISS": 0.51, "HSE06, relaxed": 0.46}, "barrier_eV": {"r²SCAN": 0.64, "HSE06": 0.67, "DD-PBE0": 0.67, "HISS": 0.66, "HSE06, relaxed": 0.67}, "barrier's_range_across_methods": {"eV": 0.03, "percent_of_their_mean": 4}, "zero-point_change_eV": -0.02, "other_saddles_that_slow_it": [{"over_r²SCAN's_highest_eV": {"r²SCAN": -0.11, "HSE06": -0.1, "DD-PBE0": -0.08, "HISS": -0.03}, "imaginary_wavenumber_cm⁻¹": 55, "zero-point_change_eV": -0.03, "prefactor_THz": {"100 °C": 8.9, "250 °C": 9.0, "400 °C": 9.4}}], "rates": {"100 °C": {"prefactor_THz": 18.0, "log10_of_the_rate_per_second": {"r²SCAN": 4.6, "HSE06": 4.2, "DD-PBE0": 4.1, "HISS": 4.1, "HSE06, relaxed": 4.2}, "range_in_decades": 0.5, "H's_rate_over_D's": 1.4}, "250 °C": {"prefactor_THz": 18.0, "log10_of_the_rate_per_second": {"r²SCAN": 7.0, "HSE06": 6.7, "DD-PBE0": 6.7, "HISS": 6.6, "HSE06, relaxed": 6.7}, "range_in_decades": 0.4, "H's_rate_over_D's": 1.2}, "400 °C": {"prefactor_THz": 18.0, "log10_of_the_rate_per_second": {"r²SCAN": 8.4, "HSE06": 8.1, "DD-PBE0": 8.1, "HISS": 8.0, "HSE06, relaxed": 8.1}, "range_in_decades": 0.4, "H's_rate_over_D's": 1.2}}, "notes": ["Its rates, and H's over D's (in r²SCAN), count the other saddle given too, while the barrier and the prefactor beside them are those of r²SCAN's highest alone. A height over it is from single points at both saddles, as the search left them, with spin tested only at a narrow gap. Relaxed HSE06 takes HSE06's."]}, {"hop": "the proton moves to another O", "saddles_on_the_way": 2, "H_moves_Å": [2.82], "film's_change": {"furthest_move": "O by 1.02 Å", "move_over_0.5_Å": "1 O and 1 Zn", "bonds_broken": "2 Zn–O", "bonds_made": "3 Zn–O"}, "saddle": {"its_unstable_mode_moves_most": "H", "hydrogen": [{"nearest_O_Å": 0.968, "next_O_Å": 1.84, "between_those_O_Å": 2.65, "nearest_O's_metals": "Ga at 1.83 Å (4 O), Ga at 1.94 Å (5 O)", "Bader_charge_e": 0.61}], "atoms_within_3.5_Å_of_the_moving_H_xyz": "H 0.00 0.00 0.00; O 0.68 -0.60 -0.33; O -1.82 0.02 0.27; Zn -0.90 1.12 1.62; O 0.23 2.19 0.33; Ga 1.24 0.07 -2.06; Ga 1.82 -1.39 0.87; Ga -1.98 0.81 -1.40; O -0.56 0.49 -2.56; Ga -2.29 -1.74 0.63; O 2.41 1.35 -1.42; O 0.77 1.41 2.73; O 1.20 -1.84 2.54; O 1.83 -2.92 -0.20; O -2.23 -2.41 -1.07; O 3.29 -0.22 1.11; Zn -0.19 3.25 -1.22; O -2.05 2.60 -1.13; Ga 1.36 2.79 1.62", "imaginary_wavenumber_cm⁻¹": 542}, "end": {"hydrogen_is": "a hydroxyl", "hydrogen": [{"nearest_O_Å": 0.991, "next_O_Å": 1.57, "between_those_O_Å": 2.56, "nearest_O's_metals": "Ga at 1.84 Å (4 O), Ga at 1.93 Å (5 O)", "Bader_charge_e": 0.63}]}, "end_over_the_start_eV": {"r²SCAN": 0.56, "HSE06": 0.57, "DD-PBE0": 0.57, "HISS": 0.59, "HSE06, relaxed": 0.58}, "barrier_eV": {"r²SCAN": 0.73, "HSE06": 0.72, "DD-PBE0": 0.69, "HISS": 0.64, "HSE06, relaxed": 0.72}, "barrier's_range_across_methods": {"eV": 0.09, "percent_of_their_mean": 12}, "zero-point_change_eV": 0.0, "other_saddles_that_slow_it": [{"over_r²SCAN's_highest_eV": {"r²SCAN": -0.04, "HSE06": -0.01, "DD-PBE0": 0.02, "HISS": 0.07}, "imaginary_wavenumber_cm⁻¹": 75, "zero-point_change_eV": -0.02, "prefactor_THz": {"100 °C": 9.4, "250 °C": 9.0, "400 °C": 8.8}}], "rates": {"100 °C": {"prefactor_THz": 14.0, "log10_of_the_rate_per_second": {"r²SCAN": 3.1, "HSE06": 3.2, "DD-PBE0": 3.3, "HISS": 3.3, "HSE06, relaxed": 3.1}, "range_in_decades": 0.2, "H's_rate_over_D's": 1.3}, "250 °C": {"prefactor_THz": 15.0, "log10_of_the_rate_per_second": {"r²SCAN": 5.9, "HSE06": 5.9, "DD-PBE0": 6.0, "HISS": 6.0, "HSE06, relaxed": 5.9}, "range_in_decades": 0.1, "H's_rate_over_D's": 1.2}, "400 °C": {"prefactor_THz": 16.0, "log10_of_the_rate_per_second": {"r²SCAN": 7.5, "HSE06": 7.5, "DD-PBE0": 7.5, "HISS": 7.5, "HSE06, relaxed": 7.4}, "range_in_decades": 0.1, "H's_rate_over_D's": 1.2}}, "notes": ["Its rates, and H's over D's (in r²SCAN), count the other saddle given too, while the barrier and the prefactor beside them are those of r²SCAN's highest alone. A height over it is from single points at both saddles, as the search left them, with spin tested only at a narrow gap. Relaxed HSE06 takes HSE06's."]}]}, {"charge": "−1", "start": {"hydrogen_is": "H on metal", "hydrogen": [{"nearest_O_Å": 2.41, "its_metals": "Ga at 1.60 Å (4 O), Zn at 1.82 Å (5 O)", "Bader_charge_e": -0.43}]}, "search": "22 relaxations at neighbouring places, 24 NEBs and 27 saddles", "hops": [{"hop": "H moves among the metals", "saddles_on_the_way": 1, "H_moves_Å": [2.4], "film's_change": {"furthest_move": "O by 1.71 Å", "move_over_0.5_Å": "4 O, 1 Zn and 1 Ga", "bonds_broken": "1 Ga–O and 1 Zn–O", "bonds_made": "1 Ga–O and 1 Zn–O"}, "saddle": {"its_unstable_mode_moves_most": "H", "hydrogen": [{"nearest_O_Å": 2.367, "its_metals": "Zn at 1.57 Å (4 O)", "Bader_charge_e": -0.41}], "atoms_within_3.5_Å_of_the_moving_H_xyz": "H 0.00 0.00 0.00; Zn 0.46 -1.29 0.76; O -0.87 2.04 0.83; Ga -2.23 0.74 0.48; O -2.54 -0.76 -0.66; O 0.11 0.02 2.87; O 0.53 -2.69 -0.90; O 2.80 -1.08 -0.07; O -1.19 -2.35 1.48; Ga -0.05 1.80 2.51; Ga -2.49 -2.38 0.23; Ga 2.21 -2.18 -1.55; Zn -1.51 -1.10 2.92", "imaginary_wavenumber_cm⁻¹": 125}, "end": {"hydrogen_is": "H on metal", "hydrogen": [{"nearest_O_Å": 2.541, "its_metals": "Ga at 1.73 Å (4 O), Zn at 1.79 Å (4 O)", "Bader_charge_e": -0.46}]}, "end_over_the_start_eV": {"r²SCAN": 0.33, "HSE06": 0.35, "DD-PBE0": 0.37, "HISS": 0.4, "HSE06, relaxed": 0.36}, "barrier_eV": {"r²SCAN": 0.69, "HSE06": 0.72, "DD-PBE0": 0.73, "HISS": 0.77, "HSE06, relaxed": 0.73}, "barrier's_range_across_methods": {"eV": 0.07, "percent_of_their_mean": 10}, "zero-point_change_eV": -0.05, "rates": {"100 °C": {"prefactor_THz": 21.0, "log10_of_the_rate_per_second": {"r²SCAN": 4.0, "HSE06": 3.5, "DD-PBE0": 3.4, "HISS": 3.0, "HSE06, relaxed": 3.5}, "range_in_decades": 1.0, "H's_rate_over_D's": 1.3}, "250 °C": {"prefactor_THz": 16.0, "log10_of_the_rate_per_second": {"r²SCAN": 6.6, "HSE06": 6.2, "DD-PBE0": 6.2, "HISS": 5.8, "HSE06, relaxed": 6.2}, "range_in_decades": 0.7, "H's_rate_over_D's": 1.2}, "400 °C": {"prefactor_THz": 14.0, "log10_of_the_rate_per_second": {"r²SCAN": 8.0, "HSE06": 7.7, "DD-PBE0": 7.7, "HISS": 7.4, "HSE06, relaxed": 7.7}, "range_in_decades": 0.6, "H's_rate_over_D's": 1.2}}}, {"hop": "from H on metal to a hydroxyl", "saddles_on_the_way": 1, "H_moves_Å": [1.72], "film's_change": {"furthest_move": "Zn by 0.89 Å", "move_over_0.5_Å": "1 Zn and 1 O", "bonds_broken": "1 Ga–O and 2 Zn–O"}, "saddle": {"its_unstable_mode_moves_most": "H", "hydrogen": [{"nearest_O_Å": 1.365, "next_O_Å": 2.69, "between_those_O_Å": 2.97, "nearest_O's_metals": "Ga at 1.85 Å (4 O), Ga at 1.85 Å (4 O)", "its_metals": "Ga at 1.76 Å (3 O), Zn at 2.01 Å (4 O)", "Bader_charge_e": 0.02}], "atoms_within_3.5_Å_of_the_moving_H_xyz": "H 0.00 0.00 0.00; O 0.49 1.22 0.38; Ga -1.62 -0.69 0.04; Zn 0.81 -1.82 0.28; Ga 0.75 0.90 2.18; O 0.75 -0.93 2.41; Ga 0.26 2.66 -0.76; O -2.74 0.59 -0.57; O 2.62 -1.44 -0.27; O -2.27 -1.05 1.77; O -2.25 -2.12 -1.10; Ga -2.21 1.14 -2.23; O -0.85 2.38 -2.18; Zn -0.85 -2.13 2.60", "imaginary_wavenumber_cm⁻¹": 1110}, "end": {"hydrogen_is": "a hydroxyl", "hydrogen": [{"nearest_O_Å": 0.99, "next_O_Å": 2.89, "between_those_O_Å": 3.08, "nearest_O's_metals": "Ga at 1.92 Å (4 O), Ga at 1.93 Å (4 O)", "Bader_charge_e": 0.53}], "trapped_electrons": {"of_the_highest_filled_level": "Ga with 3 O has 19% (and gains 0.74 e), Zn with 3 O has 17% (and gains 0.45 e)", "closest_of_those_metals": "Ga–Zn at 2.46 Å, against 3.60 in the perfect film"}}, "end_over_the_start_eV": {"r²SCAN": 0.39, "HSE06": 0.32, "DD-PBE0": 0.37, "HISS": 0.46, "HSE06, relaxed": 0.32}, "barrier_eV": {"r²SCAN": 0.86, "HSE06": 0.85, "DD-PBE0": 0.91, "HISS": 1.01, "HSE06, relaxed": 0.85}, "barrier's_range_across_methods": {"eV": 0.16, "percent_of_their_mean": 17}, "zero-point_change_eV": -0.07, "rates": {"100 °C": {"prefactor_THz": 71.0, "log10_of_the_rate_per_second": {"r²SCAN": 2.3, "HSE06": 2.3, "DD-PBE0": 1.6, "HISS": 0.2, "HSE06, relaxed": 2.4}, "range_in_decades": 2.1, "H's_rate_over_D's": 3.3}, "250 °C": {"prefactor_THz": 29.0, "log10_of_the_rate_per_second": {"r²SCAN": 5.2, "HSE06": 5.3, "DD-PBE0": 4.7, "HISS": 3.8, "HSE06, relaxed": 5.3}, "range_in_decades": 1.5, "H's_rate_over_D's": 2.1}, "400 °C": {"prefactor_THz": 21.0, "log10_of_the_rate_per_second": {"r²SCAN": 6.9, "HSE06": 6.9, "DD-PBE0": 6.5, "HISS": 5.8, "HSE06, relaxed": 6.9}, "range_in_decades": 1.2, "H's_rate_over_D's": 1.8}}}]}], "note_on_the_runs": "A run of rough relaxations has up to four, with the time of all and the steps of the longest.", "run_times": ["rough r²SCAN relaxations of a search, in our DFT code, 11 runs (169 atoms): 207 to 1,786 s each on 4 vCPUs (AMD EPYC, Intel Xeon).", "rough r²SCAN bands, with their saddles and descents, in our DFT code, 57 runs (169 atoms): 162 to 4,562 s each on 4 vCPUs (AMD EPYC, Intel Xeon).", "r²SCAN saddle search and single point, in our DFT code, 5 runs (169 atoms): 372 to 457 s each on 8 vCPUs (Intel Xeon).", "single points in HSE06, DD-PBE0, HISS, with the search for lower states, in our DFT code, 10 runs (169 atoms): 39 to 56 s each on one H100.", "HSE06 saddle search and single point, in our DFT code, 5 runs (169 atoms): 28 to 30 s each on one H100.", "r²SCAN relaxation and single point, in our DFT code, 5 runs (169 atoms): 308 to 415 s each on 8 vCPUs (Intel Xeon).", "HSE06 relaxation and single point, in our DFT code, 5 runs (169 atoms): 22 to 29 s each on one H100.", "the whole cell's rough r²SCAN force constants, by finite differences, in our DFT code, 10 runs (169 atoms): 168 to 220 s each on one H100.", "single points in r²SCAN, HSE06, DD-PBE0, HISS, with the search for lower states, in our DFT code, 5 runs (169 atoms): 40 to 57 s each on one H100."]}